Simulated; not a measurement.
{"formula": "Li3Cu4NiO8", "space_group": "C2/m", "property": "electric field gradients and quadrupole couplings", "method": {"name": "r²SCAN+U (U = 2.4 eV on Ni)", "program": "our DFT code", "known_error": "In our tests on 74 crystals, none a known magnet or with a U, 83 quadrupole couplings lay typically 10% from the measured ones, but small ones can be far off, and in four salts with nearly degenerate d orbitals Fe's Mössbauer splittings were mostly 1.6 to 3 times too large."}, "notes": ["The gradients are for atoms at rest. Vzz is the tensor's principal value of largest size. A coupling is the size of eQVzz/h, for the isotope's tabulated quadrupole moment Q (Stone, IAEA, INDC(NDS)-0833, 2021). A site's number counts its element's sites in the structure's order.", "The gradient at Ni is less sure than the known error says. In our repeats of gradients over 0.3 × 10²¹ V/m² that passed our other checks, our DFT code's and VASP's sizes differed by over a quarter at 17 of 48 sites of Ni and 12 of 44 of Ir, against 4% of all others.", "The remaining notes are on the crystal's structure and ground state.", "r²SCAN binds monovalent Cu in oxides too weakly against divalent Cu and the metal, by about 0.1 eV for each Cu atom in our test against measurement. So it makes Cu₂O unstable against CuO and Cu, though the real one is stable.", "r²SCAN+U can choose the wrong magnetic order, or give one to a crystal that really has none."], "caution": "The crystal's structure or ground state is in some doubt; see the notes after the results.", "values": {"sites": {"Li1": {"Vzz_1e21_V_per_m2": 0.19, "asymmetry": 0.09, "isotope": "7Li", "quadrupole_coupling_size_MHz": 0.181, "highest_NQR_line_MHz": 0.09}, "Li2": {"Vzz_1e21_V_per_m2": -0.1, "asymmetry": 0.75, "isotope": "7Li", "quadrupole_coupling_size_MHz": 0.095, "highest_NQR_line_MHz": 0.052}, "Cu1": {"Vzz_1e21_V_per_m2": -8.12, "asymmetry": 0.2, "Vzz_axis": "at 89° to its shortest bond (to O)", "isotope": "63Cu", "quadrupole_coupling_size_MHz": 43.2, "highest_NQR_line_MHz": 21.8}, "Cu2": {"Vzz_1e21_V_per_m2": 5.46, "asymmetry": 0.02, "Vzz_axis": "towards a neighbouring O", "isotope": "63Cu", "quadrupole_coupling_size_MHz": 29.0, "highest_NQR_line_MHz": 14.5}, "Cu3": {"Vzz_1e21_V_per_m2": -12.3, "asymmetry": 0.21, "Vzz_axis": "at 89° to its shortest bond (to O)", "isotope": "63Cu", "quadrupole_coupling_size_MHz": 65.4, "highest_NQR_line_MHz": 32.9}, "Ni": {"Vzz_1e21_V_per_m2": -4.2, "asymmetry": 0.19, "isotope": "61Ni", "quadrupole_coupling_size_MHz": 16.5, "highest_NQR_line_MHz": 8.28}, "O1": {"Vzz_1e21_V_per_m2": -6.62, "asymmetry": 0.01, "isotope": "17O", "quadrupole_coupling_size_MHz": 4.1, "highest_NQR_line_MHz": 1.23}, "O2": {"Vzz_1e21_V_per_m2": -6.41, "asymmetry": 0.76, "isotope": "17O", "quadrupole_coupling_size_MHz": 3.97, "highest_NQR_line_MHz": 1.09}, "O3": {"Vzz_1e21_V_per_m2": -10.7, "asymmetry": 0.43, "isotope": "17O", "quadrupole_coupling_size_MHz": 6.62, "highest_NQR_line_MHz": 1.92}}}, "structure": {"cell": {"a": 10.765, "b": 5.558, "c": 5.523, "beta": 118.83}, "sites": [["Li", "2a", 0, 0, 0], ["Li", "4f", 0.25, 0.25, 0.5], ["Cu", "2b", 0, 0.5, 0], ["Cu", "2c", 0, 0, 0.5], ["Cu", "4e", 0.25, 0.25, 0], ["Ni", "2d", 0, 0.5, 0.5], ["O", "4i", 0.2064, 0, 0.7387], ["O", "4i", 0.2705, 0, 0.2413], ["O", "8j", 0.0259, 0.2698, 0.2754]], "relaxed_in": "r²SCAN+U (U = 2.4 eV on Ni)", "starting_structure": "a calculated one from the Materials Project"}, "ground_state": {"method": "r²SCAN+U", "program": "our DFT code", "energy_above_hull_meV_per_atom": 55, "magnetic_order": "antiferromagnetic", "kind_of_order_is_decided_in_this_method": false}, "notes_on_the_results": {"notes": ["By Löwdin's projections, Cu1's d orbitals hold 9.29 electrons, and dxy + dx²−y² − (dxz + dyz)/2 − dz² is −0.56, with z along the axis of Vzz; Cu2's d orbitals hold 9.19 electrons, and dxy + dx²−y² − (dxz + dyz)/2 − dz² is +0.22, with z along the axis of Vzz; Cu3's d orbitals hold 9.22 electrons, and dxy + dx²−y² − (dxz + dyz)/2 − dz² is −0.65, with z along the axis of Vzz. These counts move charge from anions to cations, so they compare only between sites with like neighbours, and to about 0.03 electron. A positive imbalance makes Vzz more positive, but uneven p orbitals, which aren't counted, often outweigh it.", "At Li1, Li2, Ni, O1, O2 and O3, a coarser mesh of k-points may change the gradient by up to a quarter, or by 0.04 × 10²¹ V/m² where it is small.", "The gradients are those of the magnetic state, whose order, uneven filling of the orbitals or slight distortion can give a site a gradient or an asymmetry that the structure's symmetry forbids. Where it makes a site's atoms differ, the largest is given. Vzz runs from −6.62 to −5.55 at O1. An NQR line leaves out the hyperfine field of that order, which would split it.", "The remaining notes are on the crystal's structure and ground state.", "The magnetic order is undecided, since the lowest states are too close to rank with confidence.", "In its magnetic order, a distortion shifts atoms by up to 0.01 Å, which is averaged out in the structure that is given.", "The electrons with a U may settle in several states, and this is the lowest that a search found in this cell.", "The crystal comes out as a metal with its U, which suits insulators: a U favours moments, and an order of charges or orbitals that would open a gap can be missed."]}, "run_times": {"this_property": ["Our DFT code, r²SCAN+U single point with electric field gradients, 2 runs (32 atoms, spin-polarised): 5.1 min (200 k-points) and 10 min (336 k-points) on 16 vCPUs (Intel Xeon).", "Our DFT code, r²SCAN+U single point (32 atoms, 360 k-points, spin-polarised): 9.3 min on 16 vCPUs (Intel Xeon).", "Together these used 6.6 vCPU-hours."]}}